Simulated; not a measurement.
{"formula": "GdCl3", "space_group": "P6_3/m", "property": "relaxed structure and formation energy", "method": {"name": "r²SCAN", "program": "dft", "known_error": "On oxides and halides in our tests, it missed measured formation enthalpies by 0.07 eV per atom and volumes by 1% on average. Its competing phases and elements may have used one too. Put on one zero, their energies agreed within 0.13 meV per atom in nine of ten, but about one magnetic run in fifty ended in another state."}, "notes": ["A learned potential took the relaxation's first steps, and DFT finished it. No distortion of lower symmetry was looked for, except any that an order of spins or orbitals brings, so the crystal may be unstable against one.", "The hull is built from a list of measured and predicted phases of these elements, in the same method. Most of those were relaxed by a learned potential and then loosely by DFT, which in a few left the potential's cell as it was.", "The formation energy is relative to ferromagnetic hcp Gd and Cl₂ molecules.", "The gap of a halide in r²SCAN is typically 25 to 35% too narrow, by our tests.", "r²SCAN can choose the wrong magnetic order, or give one to a crystal that really has none."], "caution": "Some of these results are doubtful; see the notes after them.", "structure": {"cell": {"a": 7.447, "c": 4.09}, "sites": [["Gd", "2c", "1/3", "2/3", 0.25], ["Cl", "6h", 0.392, 0.0893, 0.25]], "relaxed_in": "r²SCAN", "before_relaxation": {"source": "a measured one from the Crystallography Open Database", "space_group": "P6_3/m", "cell": {"a": 7.363, "c": 4.105}, "sites": [["Gd", "2c", "1/3", "2/3", 0.25], ["Cl", "6h", 0.39, 0.0873, 0.25]]}}, "values": {"formation_energy_eV_per_atom": -2.603, "energy_above_hull_meV_per_atom": 0, "cohesive_energy_eV_per_atom": 4.58, "band_gap_eV": 3.4, "gap_is_direct": false, "least_direct_gap_eV": 3.45, "density_g_per_cm3": 4.46, "volume_Å3_per_atom": 24.55, "magnetic_order": "ferromagnetic", "kind_of_order_is_decided_in_this_method": false, "net_moment_μB_per_formula_unit": 7.0, "dimensions_of_bonding": 3, "is_polar": false, "nearest_neighbours_Å": {"Gd–Cl": 2.82}, "neighbours": {"Gd": "9 Cl (6 at 2.82 and 3 at 2.95 Å) [GdCl₉ tricapped trigonal prism]", "Cl": "3 Gd (2 at 2.82 and 1 at 2.95 Å)"}, "lowest_mixture_of_other_formulas": [{"formula": "GdCl2", "space_group": "R3m", "share_of_atoms": 0.75, "formation_energy_eV_per_atom": -2.36, "structure_is_from": "Alexandria"}, {"formula": "Cl2", "space_group": "Cmce", "share_of_atoms": 0.25, "formation_energy_eV_per_atom": -0.108, "structure_is_from": "the Materials Project"}], "energy_above_that_mixture_meV_per_atom": -806}, "measured": ["Measured at an unlisted temperature: a = 7.363 Å and c = 4.105 Å (Au and Au, Acta Crystallographica 23, 1112, 1967; COD 2310334). The relaxed volume is 1.9% larger. In the measured cell, the relaxed fractional coordinates put every atom within 0.02 Å of its measured place.", "The measured enthalpy of formation is −2.61 eV per atom, from an average of measured values, taken here to be of the form with space group P6_3/m (assessed by Sanchez-Segado et al., Physical Chemistry Chemical Physics, 2021).", "The measured melting point is 875 K (quoted by Thoma, ORNL-3804, 1965).", "The measured standard entropy is 37.85 J/(K·mol of atoms), at 298.15 K (quoted by Pan and Zhu, arXiv:2405.03515, 2024).", "A measured enthalpy of formation is usually for about 298 K, and from the elements in their standard states. It includes zero-point motion and the heat that the compound and its elements take up from 0 K, which a calculated formation energy leaves out.", "Measured: density 4.52 g/cm³.", "Measured: formation enthalpy -1008 kJ/mol, or -2.6118 eV/atom (298 K).", "Measured: formation enthalpy -1008 kJ/mol (298 K).", "Measured: saturation moment per atom 1.75 μB.", "Measured: volume 24.09 Å³/atom (diffraction)."], "notes_on_the_results": {"notes": ["The lowest orders that were compared lie within 1 meV per magnetic atom of each other, so in this method the crystal would order only below about 10 K, if at all, unless other pairs of spins couple more strongly.", "Through its 9 Cl, Gd shares faces with 2 Gd, and edges with 6 Gd.", "Another structure of this formula, one built by analogy with a form of TbCl₃, in space group Cmcm, lies 1 meV per atom above the crystal, which counts as a tie, and its volume is about 3% larger.", "The relaxed crystal is itself among the listed phases, one from the Materials Project, and the Materials Project or the COD lists a sample in its space group.", "The magnetic order is undecided, since the lowest states are too close to rank with confidence.", "The gap depends on the order: in r²SCAN and on the same k-points, another state, with opposed spins and no net moment, has a gap that is 0.06 eV wider.", "The band gap runs from the top of the valence bands at M in the majority spin to the bottom of the conduction bands at A in the other. The least direct gap within one spin lies at M."]}, "run_times": {"relaxation_and_ground_state": ["r²SCAN single point, 7 runs (spin-polarised): from 10 s (8 atoms, 54 k-points, light settings) to 18 s (8 atoms, 225 k-points) on 4 vCPUs (AMD EPYC), summing to 92 s.", "r²SCAN single point, 4 runs (16 atoms, spin-polarised): from 9 s (48 k-points, light settings) to 12 s (5×5×5 k-mesh) on 16 vCPUs (AMD EPYC), summing to 42 s.", "r²SCAN relaxation (8 atoms, 54 k-points, spin-polarised, 6 steps): 18 s on 4 vCPUs (AMD EPYC).", "r²SCAN single point with band energies (8 atoms, 250 k-points, bands at 49 k-points, spin-polarised): 9 s on 16 vCPUs (AMD EPYC).", "r²SCAN single point with band energies (8 atoms, 250 k-points, bands at 10 k-points, spin-polarised): 21 s on 4 vCPUs (AMD EPYC).", "Together these used 22 vCPU-minutes."]}}